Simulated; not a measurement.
{"material": "amorphous SiO₂/largely crystalline HfO₂ with an oxide layer of 75% Dy and 25% Rb", "family": "dipole layers between amorphous silica and largely crystalline hafnia", "design": {"dopant": "Rb", "codopant": "Dy", "share": 75}, "added_cations_1e14_per_cm2": {"Dy": 5.44, "Rb": 1.81}, "method": "Learned potentials made this structure. NEP89 quenched the two films, and PET-MAD relaxed them, and then, with every mass set to 25 u, melted the middle of the stack at 5000 K, held it at 3200 K for 4.5 ps, cooled it to 1400 K in 9 ps and then to 100 K, and relaxed it. r²SCAN in our DFT code at 500 eV (PAW, Γ point, dipole correction) then relaxed it for up to 12 steps, towards 0.12 eV/Å. Atoms tagged 0 stayed where the potentials put them, and those tagged 2 moved as one body. The undoped stacks' and crystalline oxides' values were calculated beforehand in our DFT code, with the same PAW files. A threshold shift is the vacuum step of a blank, which is the same stack with a layer of HfO₂, less this stack's. The learned potential is poor for open 4f shells, so it melted Y in place of Dy, and only the DFT relaxation tells the two apart. There Dy is trivalent, with its 4f electrons held in the core, so their levels are left out of the gap.", "check_against_measurements": "This method missed its check: for six elements, differences between mean shifts were 0.32 V off, where 0.25 was allowed and predicting no change gives 0.44. That supports a large change's direction, and not its size. The other quantities are unchecked. Measured with Dy alone, in other stacks: about −0.25 V from a 1 nm cap, of which an unknown share reached the interface (Van Elshocht et al., Journal of Vacuum Science and Technology B 27, 209, 2009). No measured shift was compared for Rb.", "limits": "There is no silicon channel, gate metal or fixed charge, and the layer was put at the interface by hand. The potentials have no explicit long-range electrostatics. PET-MAD's energies favour large dipoles more than r²SCAN's do, so it probably exaggerates differences between layers. The slab's free faces can set its gap. The melt's height is fixed by an assumed volume for each oxide, which the added thickness mostly repeats.", "note": "This is one small glass. Its step scatters from glass to glass by 0.6 to 1.2 V, depending on the layer, so only the mean of many is a prediction. A state's shares are as our DFT code divides it among the atoms, and another division would give other shares.", "caution": "Some of these results are doubtful; see the notes after them.", "zero_of_the_shifts": "The blank only adds HfO₂ to HfO₂, which should shift nothing, yet its vacuum step lies 0.26 ± 0.05 V from that of the stack with no layer, for an unknown cause. So the zero of these shifts is unsure by about that much, and those from the blank were mostly more negative than the measured ones.", "threshold_shift_of_all_cells_V": {"mean": -0.789, "standard_error": 0.092, "cells": 127, "mean_from_the_stack_with_no_layer": -0.521}, "r2SCAN": {"vacuum_step_hafnia_less_silica_eV": -0.355, "slab_gap_eV": 4.022, "highest_filled_state_shares": {"O": 0.95, "Si": 0.0, "Hf": 0.05, "Dy": 0.0, "Rb": 0.0}, "lowest_empty_state_shares": {"O": 0.57, "Si": 0.05, "Hf": 0.05, "Dy": 0.18, "Rb": 0.15}, "threshold_shift_V": -1.285, "largest_force_left_eV_per_angstrom": 0.116, "dopants": {"Dy": {"effective_coordination_number": 4.86, "oxygen_bond_angstrom": 2.224, "share_of_its_oxygens_on_Si": 0.38, "share_of_its_oxygens_on_Hf": 0.57}, "Rb": {"effective_coordination_number": 5.2, "oxygen_bond_angstrom": 3.007, "share_of_its_oxygens_on_Si": 0.8, "share_of_its_oxygens_on_Hf": 0.2}}, "Si_O_Si_bridges": 45, "oxygens_on_one_Si": 7, "O_O_bonds": 0}, "HSE06_on_that_structure": {"vacuum_step_hafnia_less_silica_eV": -0.425, "slab_gap_eV": 4.968}, "structure_from_the_learned_potentials": {"cell_angstrom": [10.5, 10.5, 29.0], "elements": "O O Si O Si O Si O O O O Si O Si O O Si O O O O O O Si O O O O Si O O O Si Si Si O O Si O O Si O Si O O Si Si O O Si O Si Si O Si Si O O O O O O O O O O O Si O O Si Si O O Hf Hf O O O Hf Hf O O O O Hf Hf O Hf O Hf Hf O O O O O O O Hf Hf O O O O O O O O O Hf Hf O O O Hf Hf O O Hf O Hf O O O O Hf O Hf Hf O Hf Hf O O O O O Hf O Hf O O O Dy O O O Rb O O Rb Dy Dy O Dy O O Dy O O Dy", "tags": "000011001110110101010000001100001000010110110011101011110100011001001010111221221112122122212111212211112111122112121222212221112221122212121221111111111111111111", "positions_angstrom": [[2.664, 7.051, 7.408], [5.564, 3.476, 7.88], [6.219, 0.589, 6.91], [2.446, 10.055, 8.82], [4.299, 4.165, 11.67], [6.81, 10.092, 10.238], [6.163, 3.412, 6.379], [1.375, 8.033, 5.376], [8.63, 9.9, 11.857], [6.733, 6.572, 9.989], [0.14, 7.352, 12.187], [8.824, 4.387, 7.197], [4.983, 5.66, 11.794], [6.216, 1.994, 12.283], [7.292, 1.156, 8.022], [0.71, 5.386, 10.579], [5.41, 6.345, 5.886], [4.102, 7.066, 9.77], [6.736, 7.254, 5.576], [0.268, 9.945, 10.186], [0.376, 8.959, 7.627], [8.032, 5.595, 7.877], [9.531, 3.603, 8.438], [0.558, 3.048, 8.46], [3.46, 4.846, 8.458], [6.916, 9.828, 6.175], [4.927, 2.996, 12.624], [6.75, 2.135, 10.744], [0.179, 8.973, 6.029], [4.008, 6.889, 5.192], [3.392, 2.081, 8.48], [5.607, 4.732, 5.562], [1.176, 3.986, 11.235], [7.649, 8.38, 6.367], [3.836, 6.4, 8.335], [9.908, 4.815, 6.057], [5.872, 1.86, 5.913], [9.782, 0.328, 11.135], [5.21, 6.528, 7.484], [1.334, 7.752, 9.774], [7.173, 2.343, 15.114], [7.77, 8.082, 7.978], [5.376, 6.95, 10.788], [9.286, 7.003, 9.851], [9.162, 8.438, 5.73], [3.307, 0.58, 7.858], [7.955, 6.81, 8.95], [0.194, 0.967, 12.274], [0.317, 3.721, 12.569], [0.934, 4.253, 5.951], [2.693, 4.244, 11.824], [4.21, 3.451, 8.744], [7.417, 1.01, 9.698], [5.873, 0.404, 12.473], [1.08, 9.182, 9.045], [6.764, 9.553, 11.902], [0.987, 2.714, 5.33], [4.627, 3.516, 10.257], [1.383, 4.032, 7.481], [1.86, 5.415, 5.318], [4.829, 0.07, 7.606], [1.134, 2.944, 9.981], [8.995, 1.229, 10.03], [2.594, 0.757, 6.402], [7.766, 3.491, 6.398], [7.228, 2.484, 13.458], [0.278, 0.039, 5.522], [2.464, 6.873, 5.788], [5.501, 8.372, 11.519], [0.528, 1.597, 7.711], [0.214, 6.921, 10.629], [1.073, 1.298, 6.181], [6.16, 1.186, 15.649], [2.402, 6.942, 19.937], [8.938, 5.343, 19.63], [2.52, 8.751, 23.388], [1.05, 8.754, 21.994], [2.38, 1.261, 17.822], [9.021, 8.762, 21.787], [2.522, 1.749, 23.387], [8.841, 8.806, 19.637], [7.709, 0.004, 20.128], [6.876, 3.736, 15.93], [1.375, 0.002, 23.808], [0.186, 4.162, 15.449], [2.522, 5.247, 23.385], [10.438, 3.5, 22.272], [10.218, 8.784, 18.099], [7.775, 5.253, 23.372], [3.82, 7.0, 23.757], [5.184, 7.002, 22.282], [3.451, 1.797, 19.649], [3.818, 0.0, 23.762], [7.523, 4.647, 18.442], [7.018, 6.749, 16.572], [4.922, 10.467, 20.211], [9.021, 1.752, 21.79], [4.906, 1.573, 18.151], [1.053, 5.25, 21.989], [5.182, 0.001, 22.284], [3.518, 5.199, 19.604], [2.242, 8.706, 18.088], [10.252, 10.486, 20.16], [5.049, 8.846, 18.19], [3.767, 8.755, 21.802], [2.137, 2.289, 15.126], [9.939, 5.794, 17.942], [5.029, 3.484, 19.947], [2.425, 10.479, 20.041], [6.297, 8.752, 21.988], [5.186, 3.5, 22.281], [2.168, 4.213, 16.154], [9.753, 3.493, 20.054], [6.299, 1.75, 21.995], [10.227, 7.06, 20.141], [10.44, 7.002, 22.27], [3.618, 8.694, 19.702], [9.072, 7.005, 23.74], [6.629, 10.499, 23.806], [7.774, 8.753, 23.373], [9.025, 5.253, 21.787], [6.197, 7.11, 18.279], [1.374, 3.502, 23.808], [9.07, 0.004, 23.75], [3.771, 1.748, 21.801], [10.007, 1.106, 17.937], [1.103, 10.385, 18.532], [9.419, 6.614, 14.676], [7.776, 1.75, 23.377], [10.436, 0.004, 22.274], [3.819, 3.497, 23.757], [6.251, 0.097, 18.733], [8.98, 1.659, 19.617], [6.299, 5.253, 21.987], [6.63, 3.505, 23.803], [1.377, 6.999, 23.803], [4.919, 7.055, 20.15], [9.069, 3.503, 23.743], [1.011, 7.05, 18.475], [3.771, 5.247, 21.801], [5.861, 3.54, 17.929], [1.053, 1.752, 21.992], [6.631, 7.003, 23.801], [7.7, 7.101, 19.638], [3.862, 1.45, 16.162], [2.165, 5.466, 17.82], [7.588, 9.251, 17.939], [8.725, 1.963, 15.418], [3.098, 10.288, 11.636], [2.468, 5.541, 14.813], [7.136, 8.716, 13.288], [5.215, 6.639, 14.537], [0.575, 5.602, 13.784], [9.242, 8.539, 13.592], [10.037, 10.096, 14.898], [8.774, 0.042, 16.497], [2.47, 3.49, 19.738], [4.981, 5.441, 18.148], [8.606, 5.299, 16.253], [7.376, 1.88, 18.39], [4.094, 3.495, 16.644], [0.136, 1.995, 14.23]]}, "structure_after_r2SCAN": {"cell_angstrom": [10.5, 10.5, 29.0], "elements": "O O Si O Si O Si O O O O Si O Si O O Si O O O O O O Si O O O O Si O O O Si Si Si O O Si O O Si O Si O O Si Si O O Si O Si Si O Si Si O O O O O O O O O O O Si O O Si Si O O Hf Hf O O O Hf Hf O O O O Hf Hf O Hf O Hf Hf O O O O O O O Hf Hf O O O O O O O O O Hf Hf O O O Hf Hf O O Hf O Hf O O O O Hf O Hf Hf O Hf Hf O O O O O Hf O Hf O O O Dy O O O Rb O O Rb Dy Dy O Dy O O Dy O O Dy", "tags": "000011001110110101010000001100001000010110110011101011110100011001001010111221221112122122212111212211112111122112121222212221112221122212121221111111111111111111", "positions_angstrom": [[2.664, 7.051, 7.408], [5.564, 3.476, 7.88], [6.219, 0.589, 6.91], [2.446, 10.055, 8.82], [4.336, 4.17, 11.67], [6.903, 10.064, 10.218], [6.163, 3.412, 6.379], [1.375, 8.033, 5.376], [8.678, 10.055, 11.904], [6.754, 6.582, 9.994], [0.203, 7.386, 12.108], [8.824, 4.387, 7.197], [5.01, 5.669, 11.78], [6.28, 1.996, 12.241], [7.292, 1.156, 8.022], [0.777, 5.394, 10.533], [5.41, 6.345, 5.886], [4.118, 7.068, 9.765], [6.736, 7.254, 5.576], [0.225, 9.906, 10.158], [0.376, 8.959, 7.627], [8.032, 5.595, 7.877], [9.531, 3.603, 8.438], [0.558, 3.048, 8.46], [3.46, 4.846, 8.458], [6.916, 9.828, 6.175], [4.993, 2.998, 12.603], [6.744, 2.115, 10.682], [0.179, 8.973, 6.029], [4.008, 6.889, 5.192], [3.392, 2.081, 8.48], [5.607, 4.732, 5.562], [1.217, 3.991, 11.197], [7.649, 8.38, 6.367], [3.836, 6.4, 8.335], [9.908, 4.815, 6.057], [5.872, 1.86, 5.913], [9.838, 0.393, 11.106], [5.21, 6.528, 7.484], [1.37, 7.747, 9.72], [7.368, 2.376, 14.982], [7.77, 8.082, 7.978], [5.393, 6.973, 10.784], [9.317, 6.984, 9.816], [9.162, 8.438, 5.73], [3.307, 0.58, 7.858], [7.965, 6.81, 8.946], [0.356, 1.045, 12.145], [0.334, 3.75, 12.51], [0.934, 4.253, 5.951], [2.724, 4.233, 11.818], [4.21, 3.451, 8.744], [7.461, 1.002, 9.678], [5.942, 0.41, 12.47], [1.085, 9.184, 9.036], [6.831, 9.566, 11.884], [0.987, 2.714, 5.33], [4.63, 3.51, 10.255], [1.383, 4.032, 7.481], [1.86, 5.415, 5.318], [4.829, 0.07, 7.606], [1.172, 2.941, 9.957], [9.035, 1.276, 9.994], [2.594, 0.757, 6.402], [7.766, 3.491, 6.398], [7.359, 2.517, 13.329], [0.278, 0.039, 5.522], [2.464, 6.873, 5.788], [5.521, 8.398, 11.505], [0.528, 1.597, 7.711], [0.255, 6.92, 10.568], [1.073, 1.298, 6.181], [6.386, 1.206, 15.526], [2.636, 7.048, 19.709], [9.184, 5.445, 19.422], [2.758, 8.856, 23.163], [1.288, 8.859, 21.77], [2.612, 1.367, 17.611], [9.259, 8.867, 21.563], [2.76, 1.854, 23.163], [9.076, 8.903, 19.426], [7.948, 0.103, 19.894], [7.063, 3.776, 15.77], [1.613, 0.108, 23.584], [0.405, 4.207, 15.314], [2.76, 5.352, 23.161], [10.676, 3.606, 22.048], [10.44, 8.904, 17.866], [8.013, 5.358, 23.147], [4.058, 7.105, 23.533], [5.422, 7.107, 22.058], [3.685, 1.9, 19.449], [4.056, 0.105, 23.538], [7.756, 4.735, 18.264], [7.244, 6.792, 16.388], [5.164, 10.57, 19.981], [9.259, 1.857, 21.565], [5.131, 1.687, 17.954], [1.291, 5.355, 21.764], [5.42, 0.106, 22.06], [3.745, 5.302, 19.392], [2.476, 8.81, 17.866], [10.488, 10.592, 19.936], [5.273, 8.941, 17.968], [4.005, 8.86, 21.577], [2.358, 2.351, 14.921], [10.171, 5.894, 17.731], [5.247, 3.585, 19.751], [2.658, 10.576, 19.831], [6.535, 8.858, 21.764], [5.424, 3.606, 22.057], [2.388, 4.276, 15.987], [10.002, 3.596, 19.835], [6.537, 1.855, 21.771], [10.475, 7.169, 19.913], [10.678, 7.107, 22.046], [3.855, 8.795, 19.478], [9.31, 7.11, 23.516], [6.867, 10.604, 23.582], [8.012, 8.858, 23.149], [9.263, 5.359, 21.562], [6.443, 7.215, 18.089], [1.612, 3.607, 23.584], [9.308, 0.109, 23.526], [4.009, 1.853, 21.577], [10.253, 1.22, 17.723], [1.348, 10.486, 18.323], [9.638, 6.655, 14.584], [8.014, 1.856, 23.153], [10.674, 0.109, 22.05], [4.057, 3.602, 23.533], [6.486, 0.205, 18.512], [9.224, 1.77, 19.405], [6.537, 5.358, 21.763], [6.868, 3.61, 23.578], [1.615, 7.104, 23.579], [5.161, 7.163, 19.924], [9.307, 3.608, 23.518], [1.247, 7.155, 18.252], [4.009, 5.353, 21.577], [6.082, 3.642, 17.747], [1.291, 1.858, 21.768], [6.869, 7.108, 23.577], [7.948, 7.196, 19.437], [4.089, 1.534, 15.971], [2.396, 5.565, 17.612], [7.803, 9.309, 17.743], [8.922, 2.027, 15.275], [3.077, 10.534, 11.627], [2.67, 5.604, 14.645], [7.248, 8.657, 13.199], [5.328, 6.852, 14.466], [0.757, 5.649, 13.66], [9.369, 8.554, 13.523], [10.25, 10.138, 14.732], [9.024, 0.097, 16.358], [2.701, 3.589, 19.509], [5.213, 5.535, 17.948], [8.811, 5.318, 16.106], [7.609, 1.993, 18.2], [4.308, 3.576, 16.439], [0.332, 2.058, 14.125]]}, "notes_on_the_results": {"known_limit": "Where our DFT code holds a lanthanide's 4f shell in the core, it uses pslibrary's PAW files with an added f projector. That projector was set by agreement with VASP, so a repeat in VASP isn't wholly independent. "}, "run_times": ["melt and quench of 2 cells with the learned potential PET-MAD, 64 runs (162 atoms): 2,013 to 7,165 s each on 4 vCPUs (AMD EPYC, Intel Xeon).", "r²SCAN relaxation in our DFT code, 127 runs (162 atoms): 134 to 1,082 s each on 16 vCPUs (AMD EPYC, Intel Xeon).", "HSE06 single point in our DFT code, 4 runs (162 atoms): 441 to 840 s each on 16 vCPUs (AMD EPYC, Intel Xeon)."]}